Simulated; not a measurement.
{"property": "binding of a point defect to a dislocation", "host": "Si", "host_structure": "diamond-cubic", "dislocation": "perfect 60° dislocation", "burgers_vector": "1/2⟨110⟩, 3.85 Å long", "line": "⟨110⟩", "glide_plane": "{111}", "form": "glide set, with a 5/7 ring and its core atoms paired along the line (rings as seen along the line)", "defect": "Be in place of Si", "series": ["Substitutes for Si, and its vacancy, at the perfect 60° dislocation (glide set) in Si, by defect", "Be in place of Si at the dislocations of Si, by dislocation", "Substitutional Be at the perfect 60° dislocation (glide set) in diamond-cubic elements, by host"], "definition": "The defect's energy in the perfect crystal less that at its best place found at the core, each over the same cell without it, so that a positive value means attraction. The defect is defined by the atoms added and removed, and may take any shape. The main value has the Fermi level at the middle of each method's own gap, and on each side the charge that HSE06 makes stable there, among those found. The cores' own bands keep their filling.", "cell": "A periodic cell of 576 atoms, 15.4 Å long along the line, has two straight dislocations of opposite sign. Each lies 18 Å from the nearest other, and the cell was strained to cancel its mean stress, except along the line. They were begun undissociated, and the cell is too small for widely split partials. One dislocation takes the defect.", "method": "Plane-wave PAW DFT in our DFT code, at 0 K, with no vibrations or spin–orbit coupling. Every run has a cutoff of 330 eV (the middle of its fade, and below the program's default for many elements) and Gaussian smearing of 0.01 eV. r²SCAN relaxed the structures, at its own lattice. The values in HSE06 and a dielectric-dependent r²SCAN hybrid (8.5% exact exchange, which is 1/ε∞ in r²SCAN) are single points on those. Each supercell's energy follows our DFT code's search for lower electronic states, magnetic ones included. The reference is a perfect supercell of 576 atoms with the same length along the line. Forces are under 0.02 eV/Å, at the k-point (¼, ¼, ¼). Charged cells have Kumagai and Oba's correction, with r²SCAN's static permittivity (a mean of 11.7), and the two cells are aligned by the potential at the atoms farthest from the cores. A charge counts only where our own test finds its carriers bound to the defect, and not spread through the cell or along a core. A carrier that only a hybrid's own relaxation would trap is missed.", "search": "At the core the learned potential PET-MAD made 79 relaxations, from unlike sites and from random leaps. At each charge of the main search another learned potential relaxed 59 starts. DFT relaxed 13 structures: the lowest of those and some sites picked for their strain or bonding, and at other charges its own lowest and some with a bond opened. The perfect crystal was searched likewise, with 8 in DFT.", "known_errors": "This kind of calculation missed its small check against measurements. In Si, r²SCAN binds neutral O 44% and neutral B 90% more strongly than measured, and neutral Au 53% more weakly, though measurements average over sites. A weaker check of sites, mostly against images of nitride alloys, passed with 9 of 10: in eight cases in GaN, AlN and diamond (four from one experiment) r²SCAN puts the solute on the observed side of the core, as its size alone would, and in GaN it picks the dislocation that gathers more Al, but not the one that gathers more Mg. Binding energies in other hosts, and the charge levels, are unchecked. In 15 repeats, a cell with 1.8 times the atoms changed r²SCAN's binding by 0.025 eV (3%) on average, and by up to 0.08 eV (20%) for a charged dopant in GaAs. In 5, a longer line changed it by 0.016 eV (1%) on average. In 29 random cases, two searches from different seeds, one twice as wide and neither with exchanges of atoms, gave main values within 0.05 eV in 25. For a vacancy and an interstitial in SiC they differed by 0.6 and 0.7 eV (19 and 66%). In 6 cases the energy at some charge differed by over 0.1 eV, so the other charges and the levels are less sure. On 67 bindings in 14 semiconductors, r²SCAN in VASP differed by 0.024 eV (2%) on average, and at most by 0.18 eV (43%), for Cu in InP. That leaves out five in which VASP ended in another spin state, and those in which it gave no value. In 58 tests of r²SCAN, PBEsol and RPBE on small cells, these settings gave forces within 0.5% of those at 600 eV with the default cores.", "doubts": ["Some of these results are doubtful; see the notes after them."], "charge": {"at_the_core": 0, "in_the_perfect_crystal": -2}, "binding_energy_eV": {"r²SCAN": 0.88, "HSE06": 0.98, "dielectric-dependent r²SCAN hybrid": 0.91}, "agreement": "All find attraction. They span 0.10 eV, or 11% of their mean size.", "by_charge": {"+2": {"r²SCAN at the core": "leaves holes in a band", "r²SCAN in the perfect crystal": "leaves holes in a band"}, "+1": {"r²SCAN at the core": "not calculated", "r²SCAN in the perfect crystal": "4 Si at 2.21–2.27 Å, 1.0 μB"}, "0": {"r²SCAN at the core": "4 Si at 2.15–2.40 Å, 0.0 μB", "r²SCAN in the perfect crystal": "4 Si at 2.19–2.31 Å, 0.0 μB", "binding_eV": {"r²SCAN": 1.26, "HSE06": 1.61}}, "−1": {"r²SCAN at the core": "not calculated", "r²SCAN in the perfect crystal": "4 Si at 2.20–2.29 Å, 1.0 μB"}, "−2": {"r²SCAN at the core": "4 Si at 2.24–2.44 Å, 0.0 μB", "r²SCAN in the perfect crystal": "4 Si at 2.21 Å, 0.0 μB", "binding_eV": {"r²SCAN": 0.47, "HSE06": 0.48}}}, "charge_levels": {"about": "Transitions between the charges that count, in eV above the perfect crystal's valence edge, so with no shallow, hydrogen-like ones. HSE06 has only the charges that r²SCAN makes stable in or near its gap, at the core or in the crystal. The core's are given only within the window in which the clean core stays neutral, as judged by the clean array's bands and by opening a bond to trap two carriers.", "r²SCAN": {"crystal's_gap": 0.77, "in_the_perfect_crystal": {"0/−1": 0.1, "−1/−2": 0.29}, "window": [0.21, 0.34], "at_the_core": "none found", "binding_eV_with_the_Fermi_level_at_the_window's_ends": [1.16, 0.97]}, "HSE06": {"crystal's_gap": 1.15, "in_the_perfect_crystal": {"0/−1": 0.12, "−1/−2": 0.4}, "window": [0.23, 0.73], "at_the_core": "none found", "binding_eV_with_the_Fermi_level_at_the_window's_ends": [1.5, 0.67]}}, "by_place": {"about": "r²SCAN's binding at each unlike place that it relaxed, with the charge 0 there and in the perfect crystal. It leaves out 3 where the defect didn't hold that charge or the other dislocation changed, which may be lower.", "columns": ["x from the core's middle (Å)", "y", "the clean site's volume (% over the crystal's)", "nearest atoms", "binding (eV)"], "rows": [[-0.9, 2.4, -0.3, "4 Si at 2.15–2.40 Å", 1.26], [1.1, 3.4, -6.8, "4 Si at 2.16–2.32 Å", 1.24], [-0.6, 0.5, 2.6, "4 Si at 2.21–2.34 Å", 0.94], [-1.8, 3.6, -9.1, "4 Si at 2.11–2.32 Å", 0.87]]}, "structures_in_r²SCAN": {"about": "Of the main states. Atoms are given in Å from the guest, with z along the line, and at the core y normal to {111}. The crystal's nearest neighbours are 2.36 Å apart. A Löwdin charge depends on its basis, and suits only a comparison of the two places.", "clean_core": {"period_ang": 7.7, "in_7.70_ang_of_line": {"rings_of_3_4_5_or_7_atoms": {"5": 5, "7": 6}, "atoms_without_their_four_usual_neighbours": {}}, "shortest_and_longest_bonds_ang": {"Si–Si": [2.28, 2.54]}, "least_and_greatest_bond_angle_deg": [91, 138]}, "at_the_core": {"ang_from_the_core's_middle": 2.6, "side": "the extra half-plane's (compressed)", "clean_site's_Voronoi_volume_percent_over_the_crystal's": -0.3, "clean_site's_neighbours": {"Si": 4}, "electron's_potential_energy_at_the_clean_site_over_the_far_atoms'_eV": 0.26, "nearest_atoms": "4 Si at 2.15–2.40 Å", "ang_off_its_site": 0.27, "host_atoms_that_moved_over_0.3_bonds": 0, "Lowdin_charge_e": 1.35, "moment_added_to_the_cell_muB": 0.0, "atoms": ["Be 0.00 0.00 0.00", "Si -1.13 0.99 1.54", "Si 0.38 -1.95 0.95", "Si 1.82 0.91 -1.06", "Si -0.70 1.00 -2.06", "Si 2.83 0.09 0.94", "Si -2.86 0.00 -1.98", "Si -1.43 -3.17 0.19", "Si 2.62 -2.23 0.67", "Si -0.13 0.31 3.50", "Si -3.15 -0.05 1.78", "Si 2.01 0.99 2.99", "Si -1.22 3.28 1.52", "Si 2.04 3.21 -0.74", "Si 0.33 -1.94 3.36", "Si -2.54 -2.35 -1.80", "Si -1.12 3.28 -2.30", "Si -2.74 -2.40 2.00", "Si 3.05 0.08 -2.89", "Si -0.02 0.36 -4.20"]}, "in_the_perfect_crystal": {"nearest_atoms": "4 Si at 2.21 Å", "ang_off_its_site": 0.0, "host_atoms_that_moved_over_0.3_bonds": 0, "Lowdin_charge_e": 1.36, "moment_added_to_the_cell_muB": 0.0, "charge_correction_eV": 0.25, "atoms": ["Be 0.00 0.00 0.00", "Si 1.04 -0.74 1.80", "Si 1.04 -0.73 -1.80", "Si 0.00 2.21 0.00", "Si -2.08 -0.74 0.00", "Si 2.17 3.13 0.00", "Si -1.08 3.13 1.88", "Si -2.23 -3.09 0.00", "Si -3.31 -0.02 1.88", "Si 3.28 -0.02 1.93", "Si 3.28 -0.02 -1.93", "Si -3.31 -0.02 -1.88", "Si 1.11 -3.09 -1.93", "Si -1.08 3.13 -1.88", "Si 1.11 -3.09 1.93", "Si 0.03 -0.02 3.81", "Si 0.03 -0.02 -3.81"]}}, "notes_on_the_results": {"doubts": ["In r²SCAN the clean cell would itself take up charge at that Fermi level, so the neutral line isn't the true reference there."]}, "run_times": ["r²SCAN relaxation of the host alone in the dipole's cell, with a search for lower electronic states, in our DFT code (576 atoms): 521 s on 32 vCPUs (Intel Xeon).", "a search of a defect's sites and shapes, with the learned potential PET-MAD, 2 runs (576 atoms): 201 to 207 s each on 16 vCPUs (AMD EPYC, Intel Xeon).", "r²SCAN relaxation of the defect in the dipole's cell, with a search for lower electronic states, in our DFT code, 13 runs (576 atoms): 25 to 38 s each on one H100.", "relaxations with a learned potential, and not DFT, 8 runs (576 atoms): 3 to 12 s each on one shared H100.", "HSE06 single point of the defect in the dipole's cell, with a search for lower electronic states, in our DFT code, 3 runs (576 atoms): 46 to 47 s each on one H100.", "HSE06 single point of the host alone in the dipole's cell, with a search for lower electronic states, in our DFT code (576 atoms): 46 s on one H200.", "r²SCAN relaxation of carriers that the clean core traps, in the dipole's cell, with a search for lower electronic states, in our DFT code, 2 runs (576 atoms): 480 to 506 s each on 32 vCPUs (AMD EPYC).", "dielectric-dependent r²SCAN hybrid single point of the defect in the dipole's cell, with a search for lower electronic states, in our DFT code (576 atoms): 61 s on one H100.", "dielectric-dependent r²SCAN hybrid single point of the host alone in the dipole's cell, with a search for lower electronic states, in our DFT code (576 atoms): 60 s on one H200.", "r²SCAN relaxation of the host alone in the perfect supercell, with a search for lower electronic states, in our DFT code (576 atoms): 321 s on 32 vCPUs (AMD EPYC).", "r²SCAN relaxation of the defect in the perfect supercell, with a search for lower electronic states, in our DFT code, 8 runs (576 atoms): 27 to 53 s each on one H100.", "HSE06 single point of the defect in the perfect supercell, with a search for lower electronic states, in our DFT code, 4 runs (576 atoms): 49 to 87 s each on one H100.", "HSE06 single point of the host alone in the perfect supercell, with a search for lower electronic states, in our DFT code (576 atoms): 47 s on one H100.", "dielectric-dependent r²SCAN hybrid single point of the defect in the perfect supercell, with a search for lower electronic states, in our DFT code (576 atoms): 65 s on one H100.", "dielectric-dependent r²SCAN hybrid single point of the host alone in the perfect supercell, with a search for lower electronic states, in our DFT code (576 atoms): 56 s on one H200."]}